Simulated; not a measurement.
{"formula": "GaSe", "space_group": "C2/m", "property": "electric field gradients and quadrupole couplings", "method": {"name": "r²SCAN+rVV10", "program": "dft", "known_error": "In our tests on 74 crystals, 83 quadrupole couplings of various elements lay typically 10% from the measured ones, and within 25% four times in five, though small ones can be far off."}, "notes": ["The gradients are for atoms at rest. Vzz is the tensor's principal value of largest size. A coupling is the size of eQVzz/h, for the isotope's tabulated quadrupole moment Q (Stone, IAEA, INDC(NDS)-0833, 2021)."], "caution": "The crystal's structure or ground state is in some doubt; see the notes after the results.", "values": {"sites": {"Ga": {"Vzz_1e21_V_per_m2": -9.0, "asymmetry": 0.24, "Vzz_axis": "towards a neighbouring Ga", "isotope": "69Ga", "quadrupole_coupling_size_MHz": 37.2, "highest_NQR_line_MHz": 18.8}, "Se": {"Vzz_1e21_V_per_m2": -7.85, "asymmetry": 0.19}}}, "structure": {"cell": {"a": 10.127, "b": 3.778, "c": 5.438, "beta": 106.09}, "sites": [["Ga", "4i", 0.1099, 0, 0.4491], ["Se", "4i", 0.3323, 0, 0.7948]], "relaxed_in": "r²SCAN+rVV10", "starting_structure": "a calculated one from the Alexandria database"}, "ground_state": {"method": "r²SCAN+rVV10", "program": "dft", "energy_above_hull_meV_per_atom": 78, "magnetic_order": "none"}, "notes_on_the_results": {"notes": ["By Löwdin's projections, Ga's p orbital along the axis of Vzz holds 0.73 electrons, and the two across it 0.51 each on average. These counts move charge from anions to cations, so they compare only between sites with like neighbours, and to about 0.03 electron. In our tests such counts followed large changes of a gradient, but not always those of about 10%.", "The remaining notes are on the crystal's structure and ground state.", "The crystal lies 78 meV per atom above another structure of this formula, a measured one (COD 2105478) in space group P-6m2.", "At its size, the gap in r²SCAN+rVV10 is typically 20 to 40% too narrow, by our tests, and can be under half the real one."]}, "run_times": {"this_property": ["r²SCAN+rVV10 single point with electric field gradients (4 atoms, 392 k-points): 12 s on 4 vCPUs (AMD EPYC).", "r²SCAN+rVV10 single point (4 atoms, 392 k-points): 13 s on 4 vCPUs (AMD EPYC).", "Together these used 1.7 vCPU-minutes."]}}